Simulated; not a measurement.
{"material": "amorphous SmYO₃ on 4H-SiC", "family": "amorphous insulators on GaN and silicon carbide", "design": {"channel": "4H-SiC", "host": "Y", "guest": "Sm", "share": 0.5, "nitrogen": 0}, "what": "one cell of amorphous SmYO₃", "formula": "Sm19Y19O57", "method": "Quenched from the melt with the learned potential PET-MAD, which also gave the vibrations, and relaxed with its cell in r²SCAN (our DFT code). The gap with vibrations is from one snapshot, so its difference from the gap at rest is noisy. A gap is at Γ. It passes over one filled level for every 20 anions, and up to as many empty ones that are spread over fewer than ten atoms. The optical permittivity is from r²SCAN in VASP.", "check_against_measurements": {"summary": "Barriers for holes were compared with 18 photoemission values from three groups, mostly of simple oxides on GaN. A change of insulator within one group's values was 0.63 eV off, against 1.03 eV for predicting no change, but among the metal oxides alone it was hardly better than predicting no change. Barriers for electrons failed the same check (1.6 eV off, no better than no change), and oxynitrides, the interface's own dipole and the other properties are unchecked.", "properties": {"barrier for holes": {"bar": "missed, with an error in a change of 0.63 eV, where 0.5 was allowed and predicting no change gives 1.03", "least_change_taken_as_resolved": "0.65 eV"}}, "failed": {"barrier for electrons": "an error in a change of 1.63 eV, against a bar of 0.50 and 1.60 for predicting no change"}}, "known_limit": "Against 12 measured cases on GaN and SiC, ten of this method's conduction edges were within about 0.8 eV, as often high as low. MgO's was about 3 eV too low, and that of an oxide of Al and Ti 1.5 eV too high. So a change in the barrier for electrons between insulators was no better than predicting none. Where our DFT code holds a lanthanide's 4f shell in the core, it uses pslibrary's PAW files with an added f projector. That projector was set by agreement with VASP, so a repeat in VASP isn't wholly independent.", "caveats": ["The learned potential treated Sm as Y. DFT has Sm with its 4f shell in the core, so the edges leave out any 4f levels.", "By our own rule, a cell is partly crystallised if its cations' strongest Bragg peak is over half a perfect crystal's. Glassy ones have 0.15 to 0.4 of it, and some lie between.", "The hybrid's gaps of these glasses can miss those of real films by about 2 eV either way. Silica's is 9.9 eV against a measured 8.9 (Afanas'ev and Stesmans, 2000), and MgO's barriers on GaN are 2.3 eV for holes and 0.1 for electrons, against a measured 1.2 and 2.8 (Supardan and colleagues, 2019)."], "quench_ps": 13.8, "partly_crystallised": false, "density_g_cm3": 5.953, "optical_permittivity_zz": 3.865, "gap_ev": {"r2scan": 3.95, "hse06": 4.923, "dielectric_dependent_pbe0": 5.733, "dielectric_dependent_pbe0_with_vibrations": 5.579}, "cations": {"Sm": {"anions_around": 6.053, "median_bond_angstrom": 2.35}, "Y": {"anions_around": 5.842, "median_bond_angstrom": 2.273}}, "largest_force_left_ev_angstrom": 0.022, "structure_from_learned_potential": {"lattice_angstrom": [[11.366, 0.0, 0.0], [0.0, 11.366, 0.0], [0.0, 0.0, 11.366]], "sites_fractional": [["O", 0.8838, 0.011, 0.3249], ["Y", 0.0188, 0.1231, 0.7245], ["Y", 0.5019, 0.3007, 0.8763], ["O", 0.104, 0.6277, 0.3848], ["Sm", 0.0016, 0.1301, 0.1842], ["Sm", 0.6753, 0.2223, 0.6559], ["O", 0.4288, 0.0179, 0.4945], ["O", 0.8256, 0.1484, 0.7575], ["O", 0.8053, 0.328, 0.5425], ["O", 0.208, 0.0362, 0.7444], ["Sm", 0.7613, 0.9226, 0.2019], ["O", 0.1567, 0.5049, 0.8586], ["Y", 0.0419, 0.6769, 0.5867], ["O", 0.8301, 0.6613, 0.9762], ["Y", 0.0414, 0.8283, 0.3164], ["Sm", 0.2922, 0.6887, 0.4711], ["Sm", 0.1834, 0.574, 0.2039], ["O", 0.3483, 0.672, 0.2686], ["Sm", 0.6685, 0.4285, 0.394], ["O", 0.628, 0.6138, 0.304], ["Y", 0.8399, 0.4668, 0.6672], ["Sm", 0.2742, 0.0141, 0.3549], ["O", 0.8588, 0.5157, 0.3508], ["O", 0.3885, 0.4348, 0.7664], ["O", 0.1402, 0.2337, 0.0831], ["O", 0.6707, 0.8675, 0.3826], ["O", 0.2379, 0.9446, 0.9809], ["O", 0.1301, 0.9872, 0.2207], ["Y", 0.0323, 0.4343, 0.3985], ["O", 0.3163, 0.4892, 0.0957], ["Sm", 0.3123, 0.3009, 0.1607], ["O", 0.6995, 0.2534, 0.3265], ["O", 0.1295, 0.7549, 0.1383], ["O", 0.2632, 0.259, 0.5703], ["O", 0.9574, 0.0764, 0.553], ["O", 0.518, 0.7592, 0.1041], ["O", 0.0207, 0.5113, 0.0881], ["O", 0.7005, 0.5587, 0.5511], ["Y", 0.5451, 0.8889, 0.5912], ["Y", 0.7002, 0.2684, 0.1325], ["Sm", 0.0033, 0.6117, 0.8963], ["Sm", 0.5218, 0.5143, 0.6374], ["O", 0.6275, 0.6757, 0.8225], ["O", 0.6572, 0.2255, 0.9547], ["O", 0.539, 0.3605, 0.5228], ["Y", 0.016, 0.344, 0.9696], ["O", 0.2096, 0.4075, 0.3082], ["Sm", 0.5337, 0.815, 0.9123], ["Y", 0.5107, 0.542, 0.1562], ["O", 0.0376, 0.4746, 0.5889], ["O", 0.4908, 0.3897, 0.2648], ["O", 0.3451, 0.7354, 0.9284], ["O", 0.8881, 0.4447, 0.8599], ["O", 0.5179, 0.4812, 0.9697], ["O", 0.6454, 0.0747, 0.1841], ["Y", 0.8563, 0.1883, 0.4256], ["Sm", 0.3359, 0.545, 0.9151], ["O", 0.1179, 0.27, 0.8073], ["O", 0.3664, 0.2308, 0.9889], ["O", 0.5051, 0.1746, 0.731], ["Sm", 0.5575, 0.1072, 0.3495], ["O", 0.8793, 0.2369, 0.067], ["O", 0.369, 0.1853, 0.314], ["O", 0.4048, 0.9301, 0.2531], ["Y", 0.7689, 0.6876, 0.422], ["Sm", 0.8255, 0.9479, 0.513], ["Y", 0.2072, 0.4091, 0.6873], ["O", 0.8619, 0.7543, 0.2456], ["Y", 0.5145, 0.7774, 0.3084], ["O", 0.0456, 0.7978, 0.8566], ["O", 0.2117, 0.7173, 0.6524], ["O", 0.6802, 0.0867, 0.5124], ["Y", 0.3545, 0.1097, 0.645], ["O", 0.4381, 0.8961, 0.7505], ["Sm", 0.2138, 0.13, 0.929], ["O", 0.9286, 0.788, 0.4814], ["Y", 0.7918, 0.7815, 0.8067], ["O", 0.7074, 0.466, 0.1128], ["O", 0.907, 0.6458, 0.7187], ["O", 0.894, 0.9832, 0.0859], ["O", 0.7265, 0.8469, 0.6401], ["Y", 0.363, 0.3557, 0.4295], ["Sm", 0.3163, 0.8244, 0.1146], ["Y", 0.05, 0.8994, 0.0155], ["Sm", 0.7028, 0.5143, 0.9171], ["O", 0.7032, 0.9159, 0.9143], ["Sm", 0.8536, 0.5834, 0.1614], ["O", 0.9928, 0.2615, 0.3245], ["O", 0.0167, 0.0691, 0.912], ["O", 0.3339, 0.5101, 0.5428], ["O", 0.476, 0.737, 0.5021], ["Sm", 0.2475, 0.8462, 0.7923], ["O", 0.6553, 0.4087, 0.7511], ["Y", 0.7998, 0.0893, 0.9359], ["O", 0.1935, 0.8569, 0.4308]]}, "structure_after_r2scan": {"lattice_angstrom": [[11.281, 0.007, -0.19], [0.007, 11.638, 0.215], [-0.19, 0.215, 11.604]], "sites_fractional": [["O", 0.8744, 0.0181, 0.3243], ["Y", 0.015, 0.127, 0.7262], ["Y", 0.5022, 0.3036, 0.8731], ["O", 0.1009, 0.6253, 0.3815], ["Sm", 0.0025, 0.1321, 0.1903], ["Sm", 0.6691, 0.2231, 0.6508], ["O", 0.4287, 0.0128, 0.5041], ["O", 0.8254, 0.1554, 0.7594], ["O", 0.81, 0.3278, 0.5394], ["O", 0.2037, 0.0409, 0.7449], ["Sm", 0.7525, 0.9229, 0.1927], ["O", 0.1587, 0.4903, 0.8609], ["Y", 0.0371, 0.6678, 0.5866], ["O", 0.8322, 0.6589, 0.9719], ["Y", 0.0413, 0.8192, 0.3122], ["Sm", 0.287, 0.683, 0.4736], ["Sm", 0.1831, 0.5725, 0.2025], ["O", 0.3424, 0.6802, 0.2749], ["Sm", 0.6713, 0.4248, 0.3883], ["O", 0.6279, 0.6147, 0.2998], ["Y", 0.8407, 0.4641, 0.6652], ["Sm", 0.2723, 0.0114, 0.3607], ["O", 0.8653, 0.5157, 0.3507], ["O", 0.3911, 0.4381, 0.7635], ["O", 0.1443, 0.233, 0.0817], ["O", 0.6696, 0.8627, 0.3849], ["O", 0.2287, 0.9436, 0.9783], ["O", 0.1315, 0.9761, 0.2184], ["Y", 0.035, 0.4303, 0.4041], ["O", 0.3234, 0.5, 0.0957], ["Sm", 0.3204, 0.3067, 0.1608], ["O", 0.7011, 0.2502, 0.3186], ["O", 0.1178, 0.7543, 0.1334], ["O", 0.2643, 0.2568, 0.575], ["O", 0.9585, 0.076, 0.5576], ["O", 0.5202, 0.7647, 0.1119], ["O", 0.0248, 0.5055, 0.0803], ["O", 0.7098, 0.5581, 0.5443], ["Y", 0.5402, 0.8777, 0.5946], ["Y", 0.7054, 0.2677, 0.1277], ["Sm", 0.0106, 0.6121, 0.8943], ["Sm", 0.5226, 0.5202, 0.6272], ["O", 0.6242, 0.6828, 0.8257], ["O", 0.6636, 0.2348, 0.9499], ["O", 0.5401, 0.361, 0.5224], ["Y", 0.0219, 0.3453, 0.9646], ["O", 0.2086, 0.4057, 0.3107], ["Sm", 0.5373, 0.8225, 0.9146], ["Y", 0.5173, 0.5425, 0.1526], ["O", 0.0378, 0.4733, 0.5901], ["O", 0.4867, 0.3994, 0.2696], ["O", 0.3412, 0.7423, 0.9324], ["O", 0.892, 0.4468, 0.857], ["O", 0.5192, 0.4733, 0.9723], ["O", 0.6421, 0.0826, 0.1711], ["Y", 0.856, 0.187, 0.4288], ["Sm", 0.3407, 0.551, 0.9084], ["O", 0.1165, 0.2689, 0.8055], ["O", 0.3752, 0.2361, 0.9913], ["O", 0.4965, 0.1779, 0.7373], ["Sm", 0.5593, 0.0991, 0.3442], ["O", 0.8831, 0.239, 0.0625], ["O", 0.3715, 0.187, 0.3198], ["O", 0.4113, 0.9318, 0.2637], ["Y", 0.7754, 0.6811, 0.4108], ["Sm", 0.8268, 0.9423, 0.5131], ["Y", 0.2101, 0.4029, 0.6883], ["O", 0.8612, 0.7543, 0.243], ["Y", 0.514, 0.7699, 0.3131], ["O", 0.0214, 0.8091, 0.855], ["O", 0.2048, 0.7053, 0.6645], ["O", 0.683, 0.0908, 0.5086], ["Y", 0.3541, 0.1025, 0.6481], ["O", 0.4321, 0.9003, 0.7458], ["Sm", 0.2183, 0.1325, 0.93], ["O", 0.9292, 0.7816, 0.4761], ["Y", 0.8008, 0.7856, 0.8114], ["O", 0.7084, 0.4648, 0.1187], ["O", 0.9043, 0.6441, 0.7158], ["O", 0.8952, 0.9908, 0.09], ["O", 0.7225, 0.8608, 0.6548], ["Y", 0.3604, 0.3499, 0.4338], ["Sm", 0.3135, 0.8288, 0.1188], ["Y", 0.0403, 0.9037, 0.0136], ["Sm", 0.7049, 0.5126, 0.9126], ["O", 0.7167, 0.9157, 0.9215], ["Sm", 0.8607, 0.5832, 0.158], ["O", 0.9919, 0.2637, 0.3312], ["O", 0.012, 0.0713, 0.9111], ["O", 0.3252, 0.5002, 0.5398], ["O", 0.4807, 0.7229, 0.5096], ["Sm", 0.2366, 0.8497, 0.7922], ["O", 0.6578, 0.4126, 0.745], ["Y", 0.8032, 0.0964, 0.9355], ["O", 0.1872, 0.8526, 0.4365]]}, "run_times": ["r²SCAN and HSE06 on the channel's crystal in our DFT code (8 atoms): 8 s on 16 vCPUs (Intel Xeon).", "melt, quench and vibrations of the glass with PET-MAD, 6 runs (95 atoms): 977 to 1,296 s each on 4 vCPUs (AMD EPYC, Intel Xeon).", "r²SCAN relaxation of the glass in our DFT code, 6 runs (95 atoms): 99 to 874 s each on 16 vCPUs (AMD EPYC, Intel Xeon).", "levels of the glass in our DFT code, once with HSE06 and twice with dielectric-dependent PBE0, 6 runs (95 atoms): 330 to 660 s each on 16 vCPUs (Intel Xeon).", "melt and quench of the insulator on the channel with PET-MAD, 10 runs (270 atoms): 1,157 to 1,485 s each on 16 vCPUs (AMD EPYC).", "r²SCAN relaxation of the stack in our DFT code, 10 runs (366 atoms): 312 to 832 s each on 16 vCPUs (Intel Xeon)."]}